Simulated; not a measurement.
{"formula": "TlNpVO6", "space_group": "C2", "property": "magnetic ground state among collinear orders", "method": {"name": "r²SCAN", "program": "dft", "known_error": "On compounds of Ce, Yb and the actinides in our tests, it told rightly whether a magnet has a net moment or is an antiferromagnet in 29 of 41, and gave moments to 30 of 43 that have no magnetic order."}, "notes": ["The moments are spins alone, and a site's is that within a sphere whose radius is about 0.4 of its atom's shortest bond.", "A label such as O2 counts that element's sites, in the structure's order.", "The values with spin–orbit coupling rest on a further run, with no atom moved and the spins started along c. All the others leave it out. A small change in an actinide's spin doesn't show that the coupling matters little.", "A partly filled 5f shell has several states in r²SCAN, and a calculation can end in one that is up to 0.1 eV per atom above the lowest, with another gap and another ranking of the magnetic orders.", "The moments on neptunium are the spins alone, without the orbital moment, which opposes the spin and is usually as large or larger. The real moments on neptunium, and their order, may be quite different, or they may vanish.", "r²SCAN puts the filled 5f levels of neptunium too high and the empty ones too low, so the real gap may be much wider than r²SCAN's, as it was by 1.5 to 2 eV in our tests of three dioxides.", "With spin–orbit coupling a gap in r²SCAN is usually too narrow, so it needn't be nearer the real one than the gap without."], "caution": "Some of these results are doubtful; see the notes after them.", "structure": {"cell": {"a": 4.992, "b": 11.118, "c": 5.958, "beta": 96.05}, "sites": [["Tl", "2a", 0, 0, 0], ["Np", "2b", 0, 0.7067, 0.5], ["V", "2b", 0, 0.4271, 0.5], ["O", "4c", 0.1428, 0.5296, 0.3374], ["O", "4c", 0.254, 0.7073, 0.7329], ["O", "4c", 0.2437, 0.8473, 0.3473]], "relaxed_in": "r²SCAN", "starting_structure": "a calculated one from the Alexandria database"}, "values": {"magnetic_order": "ferromagnetic", "kind_of_order_is_decided_in_this_method": false, "net_moment_μB_per_formula_unit": 1.0, "magnetisation_T": 0.071, "site_moments_μB": {"Np": 0.81, "O2": -0.04}, "with_spin_orbit": {"sizes_of_spin_moments_μB": {"Np": 0.74}, "net_spin_moment_μB_per_formula_unit": 0.93}, "without_it_on_the_same_k_points": {"sizes_of_spin_moments_μB": {"Np": 0.81}, "net_spin_moment_μB_per_formula_unit": 1.0}, "list_of_orders": [{"order": "spins opposed in all of the Np–Np pairs at 4.99 Å, none at 5.96 Å and half at 6.09 Å", "energy_meV_per_magnetic_atom": -0.1}, {"order": "spins opposed in all of the Np–Np pairs at 4.99 Å, all at 5.96 Å and half at 6.09 Å", "energy_meV_per_magnetic_atom": -0.1}, {"order": "spins opposed in none of the Np–Np pairs at 4.99 Å, all at 5.96 Å and none at 6.09 Å", "energy_meV_per_magnetic_atom": 0.0}, {"order": "parallel spins", "energy_meV_per_magnetic_atom": 0}]}, "ground_state": {"method": "r²SCAN", "program": "dft", "energy_above_hull_meV_per_atom": 15}, "notes_on_the_results": {"notes": ["By their coarse meshes of k-points, the list's energies can be several meV off.", "The lowest orders that were compared lie within 1 meV per magnetic atom of each other, so in this method the crystal would order only below about 10 K, if at all, unless other pairs of spins couple more strongly.", "The magnetic order is undecided, since the lowest states are too close to rank with confidence. One of them has opposed spins and no net moment, and the values are for another.", "No state is clearly lower than this one, of those found from seven collinear starts. The list's distances and energies, per Np, are from rougher runs with fewer k-points, on the structure relaxed from parallel spins. With the full k-points, and relaxed only where that promised a gain, the best other state lies 0.1 meV per Np lower. That is so slight that parallel spins are shown by convention. The gap depends on the order: in r²SCAN and on the same k-points, another state, with opposed spins and no net moment, has a gap that is 0.10 eV wider. The list leaves out further states, from +0.1 up."]}}